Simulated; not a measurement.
{"material": "amorphous Ga₂₉Te₅₉S₁₂", "family": "selector and phase-change alloys", "design": {"base": "Te", "second": "S", "second_percent": 12, "third": "Ga", "third_percent": 29, "fourth": null, "fourth_percent": 0}, "nominal_atomic_percent": {"Ga": 29.0, "S": 12.0, "Te": 59.0}, "method": "One cell of this glass, which learned potentials quenched from the melt and DFT then relaxed. One cell's values scatter about the glass's. The melts were cooled under a load, which was chosen to bring six trial glasses near their measured densities. So fast a quench leaves more disorder than a real glass has, and the composition may really crystallise or unmix. VASP then calculated the cells in r²SCAN+rVV10 at one k-point, without spin. A cell counts as relaxed if no force is over 0.15 eV/Å. A learned potential proposes how the ions follow a strain or a field, and directions in which it slides are pinned. That can leave one cell's modulus a fifth too high. The moduli are Voigt's averages, an upper bound. Neighbours are counted within 0.4 Å of the sum of their covalent radii but not across four-membered rings, and their means are over the atoms. The mean bond length averages each kind of bond's median. The formation energy is from the elements' crystals and molecules, whose runs had their own cutoff and k-meshes, with no correction. The electrons' responses are plain r²SCAN's. The spectrum is of independent electrons on a finer mesh, with the empty bands raised by HSE06's shift. Tauc's line is fitted where α is 100,000 to 400,000 per cm. The index is at 1550 nm, from that spectrum alone. The index leaves out the defects' absorption, below the Tauc gap or under 0.25 eV in r²SCAN. A nearly gapless cell's index can be a fifth from the others'.", "check_against_measurements": {"summary": "Against measurements on chalcogenide films and glasses, this method's mean error, and its root-mean-square error in a change, were: density 3% low and 4% (32 cases, and 1 with no value); Young's modulus 14% low and 20% (32 cases); index 7% high and 11% (18 cases); dielectric constant κ 4% high and 24% (8 cases, and 2 with no value); Tauc gap 22% low and 29% (27 cases). Over amorphous materials of all sorts, they were 1% high and 2% for 50 bond lengths, and 1% high and 13% for 53 coordination numbers. Between like materials the Tauc gap did no better than predicting no change. There were too few cases to judge dielectric constant κ. No formation energy or thermal conductivity was compared.", "properties": {"density": {"bar": "met", "least_change_taken_as_resolved": "10%"}, "Young's modulus": {"bar": "missed, with an error in a change of 20%, against a bar of 13% and 44% for predicting no change", "least_change_taken_as_resolved": "22%"}, "refractive index": {"bar": "missed, with an error in a change of 11%, against a bar of 3.5% and 22% for predicting no change", "least_change_taken_as_resolved": "13%"}, "mean bond length": {"bar": "missed, with an error in a change of 2.7% among films, against a bar of 2% and 22% for predicting no change", "least_change_taken_as_resolved": "4%"}, "mean coordination number": {"bar": "missed, with an error in a change of 13% (15% among films), against a bar of 10% and 69% for predicting no change", "least_change_taken_as_resolved": "17%"}}, "failed": {"Tauc gap, between like materials": "an error in a change of 29%, against a bar of 9% and 24% for predicting no change"}}, "atoms_in_the_cell": {"Ga": 30, "S": 12, "Te": 60}, "density_g_per_cm3": 5.079, "youngs_modulus_gpa": 20.923, "mean_coordination": 2.902, "mean_bond_length_angstrom": 2.61, "formation_energy_ev_per_atom": -0.261, "bulk_modulus_gpa": 17.409, "shear_modulus_gpa": 8.049, "failures": [], "structure_from_the_learned_potential": {"cubic_cell_side_angstrom": 14.879, "positions_angstrom": {"Ga": [[9.339, 10.044, 6.832], [1.195, 4.854, 1.014], [3.048, 10.229, 3.983], [6.535, 10.61, 14.605], [0.29, 6.663, 13.303], [9.576, 13.164, 5.516], [14.1, 14.192, 10.967], [12.471, 11.257, 4.643], [8.005, 13.904, 13.156], [4.93, 3.853, 8.746], [12.546, 6.294, 10.462], [1.476, 4.151, 7.277], [11.344, 8.5, 14.368], [11.744, 0.859, 13.755], [2.893, 11.899, 0.734], [10.633, 6.337, 6.582], [6.936, 1.76, 9.33], [13.024, 0.636, 4.966], [3.674, 1.326, 7.044], [14.035, 10.179, 11.692], [10.383, 0.036, 2.354], [8.677, 13.323, 9.249], [0.181, 12.273, 8.482], [0.588, 12.993, 3.61], [3.764, 14.073, 3.817], [12.831, 4.199, 4.982], [11.223, 12.356, 12.314], [5.482, 14.561, 0.413], [3.635, 4.966, 13.068], [12.472, 6.481, 1.935]], "S": [[3.989, 11.961, 2.76], [6.56, 3.795, 10.266], [11.082, 11.665, 6.407], [13.528, 12.411, 12.417], [5.816, 2.211, 7.279], [10.158, 14.379, 12.529], [13.26, 13.382, 4.058], [7.138, 12.859, 0.136], [1.726, 14.835, 3.233], [12.791, 8.615, 1.206], [10.625, 4.458, 5.338], [2.334, 6.278, 14.46]], "Te": [[5.915, 9.44, 9.616], [3.638, 6.334, 10.843], [6.83, 10.58, 4.001], [4.851, 6.106, 7.34], [0.412, 11.392, 1.49], [6.826, 1.326, 13.549], [2.21, 2.62, 5.312], [12.438, 14.322, 0.9], [10.738, 11.782, 9.826], [3.224, 9.94, 9.721], [7.506, 9.124, 1.697], [4.88, 9.281, 5.464], [6.089, 4.944, 14.02], [5.632, 6.194, 1.532], [13.696, 3.9, 7.558], [1.487, 8.893, 2.406], [13.772, 6.53, 4.197], [9.343, 6.884, 14.66], [11.098, 10.556, 2.557], [10.311, 4.913, 10.643], [13.532, 1.558, 12.017], [2.526, 2.651, 12.91], [9.319, 0.908, 8.985], [10.347, 0.769, 5.038], [9.137, 12.592, 2.99], [14.294, 9.698, 5.511], [2.125, 6.674, 7.23], [11.886, 8.569, 11.808], [1.684, 13.8, 9.994], [9.994, 5.796, 2.262], [10.19, 10.975, 14.296], [13.513, 2.462, 3.234], [12.92, 13.918, 8.483], [6.001, 5.507, 4.812], [2.265, 2.507, 0.79], [14.567, 9.872, 9.181], [4.045, 10.002, 14.113], [0.673, 9.191, 13.471], [7.629, 12.205, 7.042], [3.139, 14.084, 14.281], [14.645, 0.84, 7.026], [5.338, 0.391, 10.982], [2.607, 2.688, 9.236], [8.935, 6.204, 8.62], [8.678, 1.836, 1.134], [5.772, 0.515, 2.845], [1.353, 11.706, 5.891], [8.138, 10.051, 12.557], [9.333, 8.083, 5.182], [0.025, 5.389, 11.06], [13.635, 5.063, 0.018], [3.969, 13.686, 6.435], [3.058, 11.798, 11.845], [6.761, 12.824, 11.091], [4.228, 4.148, 3.0], [1.663, 5.725, 3.451], [12.995, 6.759, 7.833], [9.668, 8.975, 9.197], [10.508, 3.041, 14.374], [6.107, 7.39, 11.566]]}}, "structure_relaxed_by_dft": {"cubic_cell_side_angstrom": 14.907, "positions_angstrom": {"Ga": [[9.335, 10.037, 6.905], [1.201, 4.867, 1.016], [3.18, 10.242, 3.886], [6.549, 10.703, 14.676], [0.324, 6.688, 13.292], [9.64, 13.111, 5.546], [14.117, 14.207, 10.953], [12.535, 11.144, 4.703], [8.038, 13.963, 13.246], [4.904, 3.853, 8.682], [12.568, 6.289, 10.469], [1.41, 4.169, 7.271], [11.393, 8.52, 14.386], [11.8, 0.807, 13.848], [2.894, 11.945, 0.703], [10.605, 6.35, 6.554], [6.885, 1.772, 9.35], [13.041, 0.576, 4.978], [3.598, 1.36, 7.01], [14.031, 10.213, 11.699], [10.422, 14.876, 2.399], [8.672, 13.363, 9.296], [0.205, 12.288, 8.441], [0.583, 12.963, 3.702], [3.735, 14.108, 3.78], [12.814, 4.162, 4.963], [11.216, 12.39, 12.335], [5.418, 14.623, 0.363], [3.691, 5.08, 13.119], [12.53, 6.463, 1.92]], "S": [[4.067, 12.008, 2.693], [6.504, 3.826, 10.246], [11.123, 11.584, 6.455], [13.536, 12.422, 12.41], [5.77, 2.183, 7.258], [10.192, 14.428, 12.59], [13.281, 13.305, 4.153], [7.115, 12.943, 0.215], [1.673, 14.823, 3.227], [12.899, 8.604, 1.18], [10.602, 4.493, 5.267], [2.319, 6.332, 14.51]], "Te": [[5.981, 9.489, 9.524], [3.543, 6.518, 10.922], [6.884, 10.606, 3.983], [4.811, 6.147, 7.321], [0.424, 11.419, 1.518], [6.828, 1.354, 13.588], [2.114, 2.644, 5.272], [12.476, 14.256, 0.942], [10.706, 11.8, 9.864], [3.214, 9.992, 9.623], [7.532, 9.149, 1.672], [4.924, 9.31, 5.459], [6.124, 5.133, 14.094], [5.662, 6.324, 1.656], [13.65, 3.889, 7.577], [1.489, 8.914, 2.434], [13.807, 6.493, 4.2], [9.474, 6.807, 14.636], [11.245, 10.439, 2.562], [10.303, 4.956, 10.702], [13.629, 1.502, 12.129], [2.649, 2.721, 12.954], [9.272, 0.932, 8.992], [10.372, 0.71, 5.099], [9.275, 12.501, 3.03], [14.427, 9.66, 5.609], [2.099, 6.703, 7.243], [11.953, 8.576, 11.819], [1.677, 13.809, 9.999], [10.037, 5.857, 2.282], [10.223, 10.997, 14.338], [13.457, 2.398, 3.208], [12.945, 13.904, 8.48], [5.988, 5.559, 4.774], [2.26, 2.516, 0.801], [14.728, 9.855, 9.208], [4.082, 10.059, 14.125], [0.729, 9.233, 13.424], [7.649, 12.203, 7.07], [3.078, 14.122, 14.253], [14.655, 0.857, 7.039], [5.349, 0.395, 11.061], [2.564, 2.712, 9.219], [8.91, 6.192, 8.626], [8.728, 1.785, 1.184], [5.672, 0.611, 2.795], [1.465, 11.727, 5.964], [8.143, 10.143, 12.63], [9.198, 8.112, 5.22], [0.045, 5.388, 11.061], [13.687, 5.071, 14.88], [3.937, 13.725, 6.413], [3.085, 11.778, 11.811], [6.796, 12.853, 11.188], [4.24, 4.168, 2.923], [1.721, 5.782, 3.436], [12.962, 6.758, 7.83], [9.589, 8.961, 9.269], [10.604, 3.0, 14.519], [6.051, 7.52, 11.544]]}}, "run_times": ["melt and quench on a learned NEP in LAMMPS, and an anneal on PET-MAD-S 1.6, 6 runs (98 to 102 atoms): 974 to 1,179 s each on 4 vCPUs (AMD EPYC).", "r²SCAN+rVV10 relaxation in VASP, 6 runs (98 to 102 atoms): 754 to 1,832 s each on 16 vCPUs (AMD EPYC, Intel Xeon).", "a step, with no result, 4 runs: 121 to 368 s each on 16 vCPUs (AMD EPYC, Intel Xeon).", "r²SCAN+rVV10 elastic constants in VASP, 6 runs (98 to 102 atoms): 1,005 to 1,644 s each on 16 vCPUs (AMD EPYC, Intel Xeon).", "HSE06 levels in VASP, 4 runs (98 to 102 atoms): 176 to 371 s each on 16 vCPUs (AMD EPYC, Intel Xeon).", "r²SCAN optical spectrum in VASP, 4 runs (98 to 102 atoms): 795 to 2,340 s each on 16 vCPUs (AMD EPYC, Intel Xeon)."]}